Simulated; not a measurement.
{"formula": "Y2ScCSb", "space_group": "P4/mmm", "property": "Bader charges", "method": {"name": "r²SCAN, with Bader's analysis of the density", "program": "our DFT code", "known_error": "In our tests on over 100 crystals, our DFT code's and VASP's mean charges of an element differed by 0.01 e in the median, and by about 0.3 e at most, in perchlorates, where our DFT code's match a calculation with all the electrons."}, "notes": ["A Bader charge is not an oxidation state: in a salt it's usually smaller, and in an alloy it also counts how the atoms share the space.", "Our own script averages the atoms' charges, and gives any maximum of the density on a bond between two like atoms of a non-metal or metalloid to those atoms.", "Electrons between the atoms, as in an electride, count as an atom's unless the density has a maximum there.", "The values leave out spin–orbit coupling."], "structure": {"cell": {"a": 4.877, "c": 4.54}, "sites": [["Y", "2e", 0, 0.5, 0.5], ["Sc", "1a", 0, 0, 0], ["C", "1b", 0, 0, 0.5], ["Sb", "1c", 0.5, 0.5, 0]], "relaxed_in": "r²SCAN", "starting_structure": "a calculated one from the Alexandria database"}, "values": {"mean_charges_e": {"Y": 1.55, "Sc": 1.46, "C": -2.4, "Sb": -2.16}, "mean_basin_volumes_Å3": {"Y": 16.5, "Sc": 12.9, "C": 18.9, "Sb": 43.2}}, "ground_state": {"method": "r²SCAN", "program": "our DFT code", "energy_above_hull_meV_per_atom": 91, "magnetic_order": "none"}, "run_times": {"this_property": ["Our DFT code, r²SCAN single point with Bader charges (5 atoms, 784 k-points): 11 s on 4 vCPUs (AMD EPYC)."]}}